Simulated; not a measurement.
{"formula": "Li4OCl2", "space_group": "I4/mmm", "property": "effective masses", "method": {"name": "r²SCAN without spin–orbit coupling or phonons, as the bare bands' conductivity masses, averaged over each edge's carriers at 300 K", "program": "The DFT code and BoltzTraP2 26.3.1", "known_error": "We have no test on bands as narrow as its holes', whose masses depend strongly on the functional, and whose real carriers often hop as small polarons, while in our tests the electrons' masses of 12 semiconductors were 8% off HSE06's."}, "notes": ["A carrier's mass is the harmonic mean over directions.", "The distance to the next band is the least at one k-point, among the states within 0.1 eV of the edge.", "Coordinates of k are in the reciprocal axes of the conventional cell.", "The remaining notes are on the crystal's structure and ground state.", "The gap in r²SCAN is typically 20 to 30% too narrow, by our tests."], "structure": {"cell": {"a": 3.806, "c": 12.747}, "sites": [["Li", "4c", 0, 0.5, 0], ["Li", "4e", 0, 0, 0.1486], ["O", "2a", 0, 0, 0], ["Cl", "4e", 0, 0, 0.3468]], "relaxed_in": "r²SCAN", "starting_structure": "a calculated one, made by putting other elements into a structure from the Materials Project or the Crystallography Open Database and relaxing it with the learned potential PET-OMat"}, "values": {"electron_mass_mₑ": 0.56, "electron_masses_by_direction_mₑ": {"in the ab plane": 0.54, "along c": 0.6}, "electron_density_of_states_mass_mₑ": 0.55, "effective_density_of_conduction_states_at_300_K_per_cm3": 1e+19, "conduction_bottom_at": "Γ", "distance_to_the_next_conduction_band_eV": 1.48, "hole_mass_mₑ": 3.8, "hole_masses_by_direction_mₑ": {"in the ab plane": 3.2, "along c": 5.8}, "hole_density_of_states_mass_mₑ": 9.3, "effective_density_of_valence_states_at_300_K_per_cm3": 7.2e+20, "valence_top_at": "zone-boundary point k = (0.5, 0.5, 0)", "distance_to_the_next_valence_band_eV": 0.0}, "ground_state": {"method": "r²SCAN", "program": "dft", "energy_above_hull_meV_per_atom": 14, "magnetic_order": "none"}, "run_times": {"this_property": ["r²SCAN single point with band energies, 5 runs (7 atoms, 100 k-points): from 7 s (bands at 65 k-points) to 12 s (bands at 320 k-points) on 4 vCPUs (Intel Xeon), summing to 53 s.", "BoltzTraP2, band interpolation and Boltzmann transport (7 atoms, 4 bands, 564 irreducible k-points): 8 s on 4 vCPUs (AMD EPYC).", "Together these used 4.1 vCPU-minutes."]}}